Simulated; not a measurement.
{"formula": "CsRb2KCl4", "space_group": "P2/m", "property": "electric field gradients and quadrupole couplings", "method": {"name": "r²SCAN+rVV10", "program": "dft", "known_error": "In our tests on 74 crystals, 83 quadrupole couplings of various elements lay typically 10% from the measured ones, and within 25% four times in five, though small ones can be far off."}, "notes": ["The gradients are for atoms at rest. Vzz is the tensor's principal value of largest size. A coupling is the size of eQVzz/h, for the isotope's tabulated quadrupole moment Q (Stone, IAEA, INDC(NDS)-0833, 2021). A site's number counts its element's sites in the structure's order.", "The remaining notes are on the crystal's structure and ground state.", "The gap of a halide in r²SCAN+rVV10 is typically 25 to 35% too narrow, by our tests."], "structure": {"cell": {"a": 8.042, "b": 4.643, "c": 8.094, "beta": 109.34}, "sites": [["Cs", "1a", 0, 0, 0], ["Rb", "1e", 0.5, 0.5, 0], ["Rb", "1g", 0.5, 0, 0.5], ["K", "1f", 0, 0.5, 0.5], ["Cl", "2m", 0.247, 0, 0.7363], ["Cl", "2n", 0.2566, 0.5, 0.2663]], "relaxed_in": "r²SCAN+rVV10", "starting_structure": "a calculated one from the Alexandria database"}, "values": {"sites": {"Cs": {"Vzz_1e21_V_per_m2": -2.85, "asymmetry": 0.21, "isotope": "133Cs", "quadrupole_coupling_size_MHz": 0.236, "highest_NQR_line_MHz": 0.05}, "Rb1": {"Vzz_1e21_V_per_m2": -1.29, "asymmetry": 0.26, "isotope": "87Rb", "quadrupole_coupling_size_MHz": 4.17, "highest_NQR_line_MHz": 2.11}, "Rb2": {"Vzz_1e21_V_per_m2": 1.12, "asymmetry": 0.27, "isotope": "87Rb", "quadrupole_coupling_size_MHz": 3.61, "highest_NQR_line_MHz": 1.83}, "K": {"Vzz_1e21_V_per_m2": 0.4, "asymmetry": 0.35, "isotope": "39K", "quadrupole_coupling_size_MHz": 0.579, "highest_NQR_line_MHz": 0.295}, "Cl1": {"Vzz_1e21_V_per_m2": -1.49, "asymmetry": 0.02, "Vzz_axis": "along its bonds to Cs and Rb", "isotope": "35Cl", "quadrupole_coupling_size_MHz": 2.95, "highest_NQR_line_MHz": 1.47}, "Cl2": {"Vzz_1e21_V_per_m2": 1.5, "asymmetry": 0.04, "Vzz_axis": "along its bonds to K and Rb", "isotope": "35Cl", "quadrupole_coupling_size_MHz": 2.97, "highest_NQR_line_MHz": 1.49}}}, "ground_state": {"method": "r²SCAN+rVV10", "program": "dft", "energy_above_hull_meV_per_atom": 28, "magnetic_order": "none"}, "notes_on_the_results": {"notes": ["By Löwdin's projections, Cl1's p orbital along the axis of Vzz holds 1.90 electrons, and the two across it 1.92 each on average; Cl2's p orbital along the axis of Vzz holds 1.91 electrons, and the two across it 1.89 each on average. These counts move charge from anions to cations, so they compare only between sites with like neighbours, and to about 0.03 electron. In our tests an imbalance of under 0.2 electron followed the gradient poorly."]}, "run_times": {"this_property": ["r²SCAN+rVV10 single point with electric field gradients (8 atoms, 128 k-points): 23 s on 4 vCPUs (Intel Xeon).", "r²SCAN+rVV10 single point (8 atoms, 128 k-points): 38 s on 4 vCPUs (Intel Xeon).", "Together these used 4.1 vCPU-minutes."]}}